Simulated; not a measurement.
{"formula": "Ta2TeSe2", "space_group": "C2/m", "property": "band gap", "method": {"name": "HSE06, without phonons or spin–orbit coupling, but for the values that name the coupling", "program": "dft", "known_error": "In our tests HSE06 closed several narrow gaps, of up to 0.3 eV, and an optical one of 0.75 eV. A zero can also be false where the real crystal has a lower symmetry."}, "notes": ["The calculation keeps the crystal's symmetry, so it could miss a gap that needs orbitals or charges to order, or atoms to pair."], "values": {"band_gap_eV": 0.0, "band_gap_with_spin_orbit_eV": 0.0}, "structure": {"cell": {"a": 13.998, "b": 3.323, "c": 11.705, "beta": 120.78}, "sites": [["Ta", "4i", 0.0794, 0, 0.1386], ["Ta", "4i", 0.2678, 0, 0.6147], ["Te", "4i", 0.0626, 0, 0.3667], ["Se", "4i", 0.2958, 0, 0.2706], ["Se", "4i", 0.4015, 0, 0.0307]], "relaxed_in": "r²SCAN+rVV10", "starting_structure": "a calculated one from the Open Quantum Materials Database"}, "ground_state": {"method": "r²SCAN+rVV10", "program": "dft", "energy_above_hull_meV_per_atom": 41, "band_gap_eV": 0.0, "band_gap_with_spin_orbit_eV": 0.0, "magnetic_order": "none"}, "notes_on_the_results": {"notes": ["When HSE06 is made self-consistent with spin–orbit coupling, there is still no gap."]}, "run_times": {"this_property": ["HSE06 single point with band energies (10 atoms, 80 k-points, bands at 7 k-points): 79 s on 16 vCPUs (Intel Xeon).", "HSE06 single point (10 atoms, 80 k-points): 56 s on 16 vCPUs (Intel Xeon).", "r²SCAN+SOC single point with band energies (10 atoms, 120 k-points, with a search for the band edges over many further k-points): 41 s on 16 vCPUs (Intel Xeon).", "HSE06+SOC single point with band energies (10 atoms, 80 k-points, bands at 4 k-points): 5.5 min on 32 vCPUs (Intel Xeon).", "r²SCAN single point (10 atoms, 48 k-points): 15 s on 4 vCPUs (Intel Xeon).", "r²SCAN single point (10 atoms, 400 k-points): 22 s on 16 vCPUs (Intel Xeon).", "r²SCAN single point with band energies (10 atoms, 225 k-points, bands at 261 k-points): 22 s on 16 vCPUs (Intel Xeon).", "Together these used 3.9 vCPU-hours."]}}